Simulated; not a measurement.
{"what": "Modifying a surface, as before an etch: H replaced by Cl, on 4H-SiC(000-1), with one H on each top C atom", "coverage": "12 exchanges in the cell, which is 12.2 per nm², or 1 for each (1×1) cell of the unreconstructed face", "series": "The coverage changes, through 1, 3, 6, 9 and 12 in the cell.", "method": "Plane-wave PAW DFT in our DFT code, with a smooth cutoff centred on 570 eV, a Γ-centred 3×3 mesh, a dipole correction, and Gaussian smearing of 0.02 eV, extrapolated to zero. Slabs and gases were relaxed in r²SCAN+rVV10. RPBE, rev-vdW-DF2 and HSE06 are single points on the r²SCAN+rVV10 structures and lattice, and of those only rev-vdW-DF2 has dispersion. The cell keeps the untreated lattice, so a modified layer can be strained. Energies have no zero-point, thermal or spin–orbit terms, and none is a barrier. Each slab's energy had a search for lower electronic states, spin-polarised ones included (a lighter one in HSE06). Each gas is the lowest of a few shapes, in each functional's own lowest spin, which needn't be the measured ground state.", "starting_surface": "C₄₈H₂₄Si₄₈, over 98.3 Å². The slab was cut from the bulk crystal, with 4 bilayers and an H-capped back. The lowest bilayer and its H are held. It ends on a hexagonally stacked bilayer, which is one of this polytype's two sorts of terrace.", "search": "Basin hopping with short anneals, on the learned potentials PET-MAD-XS and PET-MAD-S (1.6), which have no spin, tried 39,748 structures, with the added atoms on the surface, in its bonds and beneath it. From the lowest, 200 more were tried on another learned potential. The lowest structures at a neighbouring coverage (after a further search) and with other added elements were also tried here, first on a learned potential. The surface's own atoms could move, but none was added or lost beyond the exchange, which fixes only the net composition. A structure didn't count if a molecule had come off (but for a hydride that hydrogen bonds hold), if two like added atoms had bonded, if one lay among the held atoms, or if it stood over 6 Å above the starting top. DFT calculated 8 of them and relaxed 1, with PET-MAD-S choosing the optimiser's steps. The lowest in this cell needn't be the real surface's form, nor one that it can reach.", "known_errors": "This kind's check against measurements passed for structures, and missed for energies and levels. In r²SCAN+rVV10, 25 bond lengths of adatoms on metals, Si and Ge were off by a mean 1.3% (0.03 Å), and the commonest site was right in all 30 layers, though for I on Ni(100) the lowest structure was a rebuilt one, and not the measured overlayer. It overbound H, O, Cl and I on metals by a mean 12% of the bond to the free atom (0.41 eV in 14 cases, against a mark of 8%), and by 28% in the four with a halogen. On those 14, rev-vdW-DF2 erred by 12% and RPBE by 5%. They take the lowest calculated coverage, which can be below the measured one. In r²SCAN+rVV10, eight changes of a work function, ionisation energy or electron affinity were off by a mean 38% (0.51 eV, against a mark of 25%), and 11 of 12 measured signs were right. The largest error was 87% (2.6 eV), for O on diamond, where the search found a rebuilt layer that the real surface needn't have. No binding energy was checked on a semiconductor. Against nine measured enthalpies of reactions among main-group gases, the bare electronic energies were off by a mean 2% (0.16 eV) in r²SCAN+rVV10, 8% in RPBE, 5% in rev-vdW-DF2 and 2% in HSE06. Against four of tungsten's fluorides, which also lack spin–orbit coupling, r²SCAN+rVV10 overbound by a mean 7% (0.9 eV). Removal energies haven't been checked against measurements, and aren't etch rates. They can jump by several eV between coverages, with how well the hole heals. Of about 1,600 whose remaining atoms another calculation also reached, a fifth were over 10% lower with the rest in its lowest known form. RPBE's removal energies can be far below the others'. In one test each on Si, TiN and HfO₂, relaxing the slabs in RPBE at its own volume raised them by 1, 5 and 19% (up to 0.65 eV), which closed under a fifth of that difference. A second search, twice as hard and from another seed, ended over 0.05 eV a cell above or below the first in 3 of 78 plain overlayers, and in 33 of 76 rebuilt layers. Those 33 differed by a median 3% of the mean reaction energy (0.04 eV), and four by over 10%. On the same structures and one k-point, VASP differed from our DFT code by a mean 0.7% in both 173 reaction energies (0.01 eV) and 100 removal energies (0.03 eV). Lower structures can still have been missed. A rebuilt layer's shift of levels depends on the structure that its search ended in, which all the methods share. In 76 such layers a second search moved it by a mean 22% (0.24 eV) in r²SCAN+rVV10, and by up to 2 eV, with a change of sign. It moved 78 plain overlayers' shifts by a mean 4%, and seven of those by 0.05 to 0.5 eV.", "lowest_structure_in_r²SCAN+rVV10": "Back bonds broken in the cell, besides those of the atoms that were exchanged: 12. Added atoms that lie beneath a neighbour: 0. Atoms other than H, N, O, S and halogens that lie over 1.2 Å from the starting places that they best match: 12 C (up to 2.0 Å) and 12 Si (up to 1.8 Å). With so many moved, another matching of the atoms could give far fewer broken and new bonds. New bonds among the surface's own atoms: 12 C–C.", "reaction_energies_eV (negative is downhill)": [{"reaction": "H(surface) + HCl(g) → Cl(surface) + H₂(g)", "mean_from_the_starting_surface": {"r²SCAN+rVV10": 0.73, "RPBE": 1.16, "rev-vdW-DF2": 0.62, "HSE06": 1.03}, "methods_on_its_sign": "they agree", "mean_from_9_to_12_in_the_cell": {"r²SCAN+rVV10": 0.06, "RPBE": 0.69, "rev-vdW-DF2": 0.1, "HSE06": 0.39}}, {"reaction": "H(surface) + 1/2 Cl₂(g) → Cl(surface) + 1/2 H₂(g)", "mean_from_the_starting_surface": {"r²SCAN+rVV10": -0.23, "RPBE": 0.26, "rev-vdW-DF2": -0.24, "HSE06": 0.05}, "methods_on_its_sign": "they disagree, though the two with dispersion agree"}], "taking_off_an_atom": {"about": "The energy to take one atom of the surface into the gas, alone or with ligands from within 5 Å. PET-MAD-S ranked up to 12 unlike atoms that have enough within that reach, mostly with only their own and the nearest others, and DFT relaxed what the easiest of those left behind. That had no further search, so each value is an upper bound on its reaction's energy in this cell. A lone atom was taken from a modified site. Bonds and moves are net changes, since a like atom can drop into the hole. Only these products were tried.", "from_this_surface": [{"leaves_as": "SiCl(g)", "its_unpaired_electrons_in_r²SCAN+rVV10": 1, "energy_eV": {"r²SCAN+rVV10": 6.46, "RPBE": 4.59, "rev-vdW-DF2": 6.09, "HSE06": 6.15}, "methods_on_the_sign": "they agree", "bonds_cut": {"C–Si": 3}, "its_ligands": "It had 1 of its 1 ligand already.", "atoms_tried": 1, "largest_move_of_the_rest_Å": 0.24}, {"leaves_as": "SiCl₄(g)", "its_unpaired_electrons_in_r²SCAN+rVV10": 0, "energy_eV": {"r²SCAN+rVV10": 5.84, "RPBE": 2.52, "rev-vdW-DF2": 5.6, "HSE06": 5.08}, "methods_on_the_sign": "they agree", "bonds_cut": {"Si–Cl": 3, "C–Si": 3}, "its_ligands": "It had 1 of its 4 ligands, and took 3 from other atoms.", "atoms_tried": 1, "largest_move_of_the_rest_Å": 0.45, "doubts": ["Some of these results are doubtful; see the notes after them."], "notes_on_the_results": {"doubts": ["In RPBE the program warned of: unconfirmed state."]}}, {"leaves_as": "CCl₄(g)", "its_unpaired_electrons_in_r²SCAN+rVV10": 0, "energy_eV": {"r²SCAN+rVV10": 10.36, "RPBE": 6.44, "rev-vdW-DF2": 9.29, "HSE06": 9.26}, "methods_on_the_sign": "they agree", "bonds_cut": {"C–Si": 3, "C–C": 1, "Si–Cl": 4}, "net_bonds_gained_by_the_rest": {"Si–Si": 2, "C–Si": 1}, "its_ligands": "It had none of its 4 ligands, and took 4 from other atoms.", "atoms_tried": 1, "largest_move_of_the_rest_Å": 0.82}], "from_the_starting_surface": [{"leaves_as": "Si(g)", "its_unpaired_electrons_in_r²SCAN+rVV10": 2, "energy_eV": {"r²SCAN+rVV10": 12.43, "RPBE": 11.65, "rev-vdW-DF2": 12.36, "HSE06": 12.65}, "methods_on_the_sign": "they agree", "bonds_cut": {"C–Si": 4}, "atoms_tried": 1, "largest_move_of_the_rest_Å": 0.59, "with_the_rest_in_its_lowest_known_form": {"about": "Another calculation reached a lower structure of the remaining atoms, by taking SiH₄ off the surface with added H (4 in the cell). Getting there from this one may take several hops, which weren't calculated.", "energy_eV": {"r²SCAN+rVV10": 11.87, "RPBE": 10.19, "rev-vdW-DF2": 10.94, "HSE06": 11.71}}}]}, "the_modified_layer": {"about": "All in r²SCAN+rVV10, as means over each group. For the surface's own atoms, two numbers are the values before and after the modification. Bonds are judged by distance. A back bond joins two of the starting surface's atoms, other than H and terminal groups, and counts as broken once it's 25% longer or another atom has gone into it. ICOHP (more negative for a stronger covalent bond, and not a bond energy) and the bond order ICOBI come from our DFT code's own, still provisional projection, and compare only between bonds of the same elements. Bader's charges are left out where their basins are in doubt. Löwdin's depend on the projection, and show only trends.", "added_atoms": [{"atoms": "12 Cl, bonded to 1 Si", "height_over_those_Å": 2.02, "Bader_charge_e": -0.77, "Löwdin_charge_e": -0.18, "Cl–Si": {"length_Å": 2.019, "ICOHP_eV": -8.11, "ICOBI": 0.93}}], "lowest_and_highest_added_atom_over_the_starting_top_Å": [0.71, 0.71], "mean_distance_to_the_nearest_like_added_atom_Å": {"Cl": 3.07}, "the_surface's_atoms": [{"atoms": "12 Si, bonded to 1 Cl of the added atoms", "rise_Å": 0.39, "Bader_charge_e": [2.91, 2.92], "change_of_Löwdin_charge_e": -0.05, "back_bonds_an_atom": {"before": 4.0, "kept": 3.0, "broken": 1.0}, "kept_back_bonds": {"to": "C", "length_Å": [1.873, 1.885], "ICOHP_eV": [-7.27, -7.01], "ICOBI": [0.843, 0.815]}}], "broken_back_bonds_in_the_cell": 12}, "levels_eV": {"about": "The edges are the highest filled and lowest empty levels on the mesh, from the vacuum over the top face. The whole slab's are often states of its untreated back, so the upper half's take only levels with a third or more of their weight above about the starting slab's middle, and can jump by 1 eV or more as a level crosses that share. They are a thin slab's, which may be surface states, and aren't the bulk's ionisation energy or electron affinity.", "edges": {"r²SCAN+rVV10": {"before": {"whole_slab": [-4.09, -1.16], "upper_half": [-4.09, -1.16]}, "after": {"whole_slab": [-5.6, -3.94], "upper_half": [-5.6, -3.94]}}, "HSE06": {"before": {"whole_slab": [-4.46, -0.96], "upper_half": [-4.46, -0.96]}, "after": {"whole_slab": [-6.07, -3.81], "upper_half": [-6.07, -3.81]}}}, "rise_of_the_vacuum_level_over_the_held_atoms'_potential": {"r²SCAN+rVV10": 2.77, "RPBE": 2.65, "rev-vdW-DF2": 2.62, "HSE06": 2.85}}, "other_structures": {"others_that_r²SCAN+rVV10_relaxed_to_within_0.01_to_0.2_eV_a_cell": 0}, "structure": {"about": "Relaxed in r²SCAN+rVV10, in Cartesian Å, and without its 72 deepest atoms.", "cell": [[10.652, 0.0, 0.0], [-5.326, 9.225, 0.0], [0.0, 0.0, 30.0]], "added": ["Cl -1.77 3.07 13.45", "Cl -1.78 6.15 13.45", "Cl 6.21 7.69 13.45", "Cl 0.89 1.54 13.45", "Cl 0.89 4.61 13.45", "Cl -1.77 9.22 13.45", "Cl 3.55 3.08 13.45", "Cl 3.55 6.15 13.45", "Cl 0.89 7.69 13.45", "Cl 6.21 1.54 13.45", "Cl 6.21 4.61 13.45", "Cl 8.88 0.00 13.45"], "others": ["Si -1.78 3.07 11.43", "Si -1.78 6.15 11.43", "Si -4.44 7.69 11.43", "Si 0.89 1.54 11.43", "Si 0.89 4.61 11.43", "Si -1.78 9.22 11.43", "Si 3.55 3.07 11.43", "Si 3.55 6.15 11.43", "Si 0.89 7.69 11.43", "Si 6.21 1.54 11.43", "Si 6.21 4.61 11.43", "Si 3.55 9.22 11.43", "C 7.10 3.07 10.80", "C -3.55 9.22 10.80", "C 1.78 6.15 10.80", "C -3.55 6.15 10.80", "C 4.44 7.69 10.80", "C -0.89 1.54 10.80", "C -0.89 4.61 10.80", "C 1.78 3.07 10.80", "C -0.89 7.69 10.80", "C 4.44 1.54 10.80", "C 4.44 4.61 10.80", "C 1.78 9.22 10.80", "C 1.78 0.00 9.17", "C 1.78 6.15 9.17", "C 7.10 3.07 9.17", "C -0.89 4.61 9.17", "C -0.89 7.69 9.17", "C 1.78 3.07 9.17", "C 4.44 1.54 9.17", "C 4.44 4.61 9.17", "C 4.44 7.69 9.17", "C 7.10 0.00 9.17", "C 7.10 6.15 9.17", "C 9.76 1.54 9.17"]}, "second_code": {"method": "r²SCAN+rVV10 single points on the same structures, in our DFT code and in VASP (600 eV), in eV. Both use one k-point, so they compare the codes and aren't converged values.", "H(surface) + HCl(g) → Cl(surface) + H₂(g)": {"our DFT code": 0.73, "VASP": 0.73}, "taking off SiCl₄(g)": {"our DFT code": 5.88, "VASP": 6.01}}, "run_times": ["r²SCAN+rVV10 relaxation of the starting surface in our DFT code, with other functionals' single points (120 atoms): 1,054 s on 16 vCPUs (Intel Xeon).", "r²SCAN+rVV10 relaxations of a gas in our DFT code, with other functionals' single points, 7 runs (1 to 5 atoms): 29 to 470 s each on 8 vCPUs (AMD EPYC).", "relaxations with the treatment undone, on the learned potential PET-MAD-S (1.6): 135 s on 16 vCPUs (AMD EPYC).", "r²SCAN+rVV10 relaxations of the surfaces that products leave behind, in our DFT code, with other functionals' single points, 2 runs (115 to 119 atoms): 2,658 to 7,998 s each on 16 vCPUs (AMD EPYC, Intel Xeon).", "HSE06 single points in our DFT code, from r²SCAN+rVV10's states, 2 runs (120 atoms): 54 to 106 s each on one H100.", "basin hopping on the learned potentials PET-MAD-XS and PET-MAD-S (1.6), 3 runs (120 atoms): 2,661 to 3,779 s each on 16 vCPUs (AMD EPYC, Intel Xeon).", "relaxations with a learned potential, and not DFT, 3 runs (120 atoms): 1 to 35 s each on one shared H100.", "r²SCAN+rVV10 relaxations of a coverage's candidates in our DFT code, with other functionals' single points (120 atoms): 884 s on 16 vCPUs (AMD EPYC).", "single point with r²SCAN+rVV10 in our DFT code, 3 runs (115 to 120 atoms): 58 to 320 s each on 16 vCPUs (Intel Xeon)."]}